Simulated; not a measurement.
{"formula": "K2AgBi", "space_group": "Cmcm", "property": "infrared spectrum", "method": {"name": "r²SCAN+rVV10, from the harmonic vibrations at Γ and the Born charges, with the response to a field in r²SCAN", "program": "dft", "known_error": "In our tests of r²SCAN on 200 measured infrared and Raman lines of 41 crystals, half of the frequencies were within 1.6% and nine in ten within 7%, soft ones worst, but no intensity was compared with a measurement."}, "notes": ["By symmetry, the optical modes are 3Ag + 3B1g + B2g + 2B3g, seen in Raman spectra alone; 3B1u + 4B2u + 3B3u, seen in infrared spectra alone; and 2Au, seen in neither.", "Only a few kinds of bond are examined in naming a mode's motion, so it may also stretch others.", "The lines are at their harmonic, transverse frequencies. Stability away from Γ wasn't calculated. Intensities are areas, averaged over directions and for a mole of the formula as it's written. A relative one has the largest as 100, and is null where symmetry forbids the line. Brackets give the direction of the field that is absorbed. Only the main shares of the kinetic energy are given.", "The values leave out spin–orbit coupling.", "The remaining notes are on the crystal's structure and ground state.", "The gap in r²SCAN+rVV10 is typically 20 to 30% too narrow, by our tests.", "With spin–orbit coupling a gap in r²SCAN+rVV10 is usually too narrow, so it needn't be nearer the real one than the gap without."], "values": {"infrared_active_lines": 10, "strongest_line_cm-1": 73, "its_intensity_km_per_mol": 72.9, "total_intensity_km_per_mol": 274, "highest_polar_longitudinal_frequency_cm-1": 175, "lines": [{"frequency_cm-1": 48, "symmetry": "B2u (∥ b)", "relative_intensity": 9, "raman_active": false, "kinetic_energy": "Ag 85%"}, {"frequency_cm-1": 48, "symmetry": "B1g", "relative_intensity": null, "raman_active": true, "kinetic_energy": "Bi 89%"}, {"frequency_cm-1": 54, "symmetry": "Au", "relative_intensity": null, "raman_active": false, "kinetic_energy": "Ag 100%"}, {"frequency_cm-1": 54, "symmetry": "B3u (∥ a)", "relative_intensity": 4, "raman_active": false, "kinetic_energy": "Ag 71%, Bi 23%"}, {"frequency_cm-1": 56, "symmetry": "B1u (∥ c)", "relative_intensity": 0, "raman_active": false, "kinetic_energy": "Ag 83%, Bi 16%"}, {"frequency_cm-1": 69, "symmetry": "B1g", "relative_intensity": null, "raman_active": true, "kinetic_energy": "K 98%"}, {"frequency_cm-1": 72, "symmetry": "B3g", "relative_intensity": null, "raman_active": true, "kinetic_energy": "Bi 93%"}, {"frequency_cm-1": 73, "symmetry": "B2u (∥ b)", "relative_intensity": 100, "raman_active": false, "kinetic_energy": "K 79%"}, {"frequency_cm-1": 79, "symmetry": "Ag", "relative_intensity": null, "raman_active": true, "kinetic_energy": "K 93%"}, {"frequency_cm-1": 85, "symmetry": "B1u (∥ c)", "relative_intensity": 61, "raman_active": false, "kinetic_energy": "K 78%"}, {"frequency_cm-1": 92, "symmetry": "B3u (∥ a)", "relative_intensity": 41, "raman_active": false, "kinetic_energy": "K 93%"}, {"frequency_cm-1": 94, "symmetry": "Au", "relative_intensity": null, "raman_active": false, "kinetic_energy": "K 100%"}, {"frequency_cm-1": 95, "symmetry": "Ag", "relative_intensity": null, "raman_active": true, "kinetic_energy": "Bi 83%, K 17%"}, {"frequency_cm-1": 101, "symmetry": "B2g", "relative_intensity": null, "raman_active": true, "kinetic_energy": "K 100%"}, {"frequency_cm-1": 115, "symmetry": "B3u (∥ a)", "relative_intensity": 59, "raman_active": false, "kinetic_energy": "K 81%, Bi 19%"}, {"frequency_cm-1": 115, "symmetry": "B1g", "relative_intensity": null, "raman_active": true, "kinetic_energy": "K 91%"}, {"frequency_cm-1": 120, "symmetry": "B2u (∥ b)", "relative_intensity": 0, "raman_active": false, "kinetic_energy": "K 95%"}, {"frequency_cm-1": 131, "symmetry": "B3g", "relative_intensity": null, "raman_active": true, "kinetic_energy": "K 93%"}, {"frequency_cm-1": 138, "symmetry": "Ag", "relative_intensity": null, "raman_active": true, "kinetic_energy": "K 90%"}, {"frequency_cm-1": 148, "symmetry": "B1u (∥ c)", "relative_intensity": 60, "raman_active": false, "kinetic_energy": "Ag 80%, Bi 19%", "motion": "stretches Ag–Bi"}, {"frequency_cm-1": 171, "symmetry": "B2u (∥ b)", "relative_intensity": 41, "raman_active": false, "kinetic_energy": "Ag 72%, Bi 25%", "motion": "stretches Ag–Bi"}]}, "structure": {"cell": {"a": 10.543, "b": 8.387, "c": 6.286}, "sites": [["K", "8g", 0.1732, 0.3486, 0.25], ["Ag", "4a", 0, 0, 0], ["Bi", "4c", 0, 0.7271, 0.25]], "relaxed_in": "r²SCAN+rVV10", "starting_structure": "a measured one from the Crystallography Open Database"}, "ground_state": {"method": "r²SCAN+rVV10", "program": "dft", "energy_above_hull_meV_per_atom": 0, "magnetic_order": "none"}, "notes_on_the_results": {"notes": ["The Born charges, as means over directions and each element's atoms, are 1.05 for K, 0.16 for Ag and −2.26 for Bi. A line's dipole needn't follow from the mean Born charges, since their principal values run from −0.65 to 1.58 for Ag and from −2.88 to −1.56 for Bi.", "The remaining notes are on the crystal's structure and ground state.", "The crystal's relaxation began in space group C222_1 with 8 atoms in the primitive cell, and ended within 0.03 Å of the higher symmetry of space group Cmcm."]}, "run_times": {"this_property": ["r²SCAN+rVV10 finite-difference Γ-point phonons with their ground state (8 atoms, 105 k-points): 34 s on 16 vCPUs (AMD EPYC).", "r²SCAN DFPT permittivity and Born charges with their ground state (8 atoms, 105 k-points, further k-points of its own for the field's response): 48 s on 16 vCPUs (AMD EPYC).", "Together these used 22 vCPU-minutes."]}}